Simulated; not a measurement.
{"formula": "Rb2Ac2USe6", "space_group": "C2/m", "property": "Bader charges", "method": {"name": "r²SCAN+rVV10, with Bader's analysis of the density", "program": "our DFT code", "known_error": "In our tests on over 100 crystals, our DFT code's and VASP's mean charges of an element differed by 0.01 e in the median, and by about 0.3 e at most, in perchlorates, where our DFT code's match a calculation with all the electrons."}, "notes": ["A Bader charge is not an oxidation state: in a salt it's usually smaller, and in an alloy it also counts how the atoms share the space.", "Our own script averages the atoms' charges, and gives any maximum of the density on a bond between two like atoms of a non-metal or metalloid to those atoms.", "The values leave out spin–orbit coupling.", "The remaining notes are on the crystal's structure and ground state.", "A partly filled 5f shell has several states in r²SCAN, and a calculation can end in one that is up to 0.1 eV per atom above the lowest, with another gap and another ranking of the magnetic orders.", "The ground state's moments on uranium are the spins alone, without the orbital moments that spin–orbit coupling brings. The real moments on uranium, and their order, may be quite different, or they may vanish.", "r²SCAN puts the filled 5f levels of uranium too high and the empty ones too low, so the real gap may be much wider than r²SCAN's.", "With spin–orbit coupling a gap in r²SCAN+rVV10 is usually too narrow, so it needn't be nearer the real one than the gap without.", "r²SCAN+rVV10 can choose the wrong magnetic order, or give one to a crystal that really has none."], "caution": "The crystal's structure or ground state is in some doubt; see the notes after the results.", "values": {"mean_charges_e": {"Rb": 0.81, "Ac": 2.0, "U": 2.02, "Se": -1.27}, "mean_basin_volumes_Å3": {"Rb": 30.2, "Ac": 26.2, "U": 21.3, "Se": 42.3}}, "structure": {"cell": {"a": 7.755, "b": 13.273, "c": 8.37, "beta": 108.23}, "sites": [["Rb", "4g", 0, 0.1714, 0], ["Ac", "4h", 0, 0.3343, 0.5], ["U", "2c", 0, 0, 0.5], ["Se", "4i", 0.2373, 0, 0.2998], ["Se", "8j", 0.2231, 0.1566, 0.7009]], "relaxed_in": "r²SCAN+rVV10", "starting_structure": "a calculated one from the Alexandria database"}, "ground_state": {"method": "r²SCAN+rVV10", "program": "our DFT code", "energy_above_hull_meV_per_atom": 60, "magnetic_order": "antiferromagnetic", "kind_of_order_is_decided_in_this_method": false}, "notes_on_the_results": {"notes": ["The basins leave out 5% of the cell, where the density is under 0.001 electrons per bohr³.", "The remaining notes are on the crystal's structure and ground state.", "The magnetic order is undecided, since the orders that were compared may have ended in different structures or states.", "In its magnetic order, a distortion strains the crystal by up to 0.2%, which is averaged out in the structure that is given.", "The ground state's band edges weren't searched for again with spin–orbit coupling, so its gap with that may be too wide."]}, "run_times": {"this_property": ["Our DFT code, r²SCAN+rVV10 single point with Bader charges (22 atoms, 64 k-points, spin-polarised): 14 min on 32 vCPUs (Intel Xeon)."]}}